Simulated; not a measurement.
{"formula": "Pd2OCl2", "space_group": "I4_1/amd", "property": "electronic permittivity and Born charges", "method": {"name": "HSE06 perturbation theory, with the ions held, on the structure from r²SCAN", "program": "dft", "known_error": "In our tests of HSE06 on 19 crystals without moments, the electronic permittivity was typically 2% from the measured one, and at worst 35% too low."}, "notes": ["The indices and the reflectance, at normal incidence, hold well below the gap and above the vibrations, and the polarisability is by Clausius and Mossotti's relation. A single permittivity is a mean over directions, and the single index and the reflectance follow from the mean electronic permittivity. The principal indices are listed lowest first, and the birefringence is their spread.", "Tensors have x along a and y in the plane of a and b, and a Born tensor is that of the atom at its site's listed position, with a row for each direction of the field.", "The structure's stability wasn't tested in HSE06."], "caution": "Some of these results are doubtful; see the notes after them.", "values": {"electronic_permittivity": 4.71, "refractive_index": 2.17, "principal_refractive_indices": [2.148, 2.148, 2.216], "birefringence": 0.067, "reflectance_below_the_gap": 0.136, "electronic_polarisability_Å3_per_formula_unit": 13.2, "electronic_permittivity_tensor": [[4.61, 0, 0], [0, 4.61, 0], [0, 0, 4.91]], "born_charges_e": [{"site": "Pd", "mean": 1.56, "tensor": [[0.02, 0, 0], [0, 3.1, -0.25], [0, -1.12, 1.54]]}, {"site": "O", "mean": -1.43, "tensor": [[-1.42, 0, 0], [0, -1.42, 0], [0, 0, -1.44]]}, {"site": "Cl", "mean": -0.84, "tensor": [[-0.23, 0, 0], [0, -1.48, 0], [0, 0, -0.83]]}]}, "structure": {"origin_choice": 2, "cell": {"a": 6.368, "c": 9.879}, "sites": [["Pd", "8c", 0, 0, 0], ["O", "4a", 0, 0.75, 0.125], ["Cl", "8e", 0, 0.25, 0.1735]], "relaxed_in": "r²SCAN", "starting_structure": "a calculated one from the Materials Project"}, "ground_state": {"method": "r²SCAN", "program": "dft", "energy_above_hull_meV_per_atom": 26, "magnetic_order": "none"}, "notes_on_the_results": {"notes": ["Where the gap without exact exchange is narrow or closed, as it is here, HSE06's electronic permittivity can be far off.", "The remaining notes are on the crystal's structure and ground state.", "In our tests on compounds of Rh, Ir, Pd, Pt or Au with oxygen or a halogen, so narrow a gap in r²SCAN was typically 45 to 65% narrower than HSE06's, which may itself be too wide."]}, "run_times": {"this_property": ["HSE06 single point (10 atoms, 75 k-points): 16 s on 16 vCPUs (AMD EPYC).", "HSE06 DFPT permittivity and Born charges with their ground state (10 atoms, 75 k-points, further k-points of its own for the field's response): 61 s on 32 vCPUs (AMD EPYC).", "Together these used 37 vCPU-minutes."]}}